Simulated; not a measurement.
{"formula": "KPb2Br5", "space_group": "I4/mcm", "property": "refractive index and optical absorption", "method": {"name": "r²SCAN with spin–orbit coupling, by independent particles, with the shift that would give HSE06's gap without the coupling, and without excitons, local fields or phonons", "program": "dft", "known_error": "In our tests it missed 15 measured gaps of compounds of Tl, Pb or Bi by 0.4 eV on average, mostly too low, and eight refractive indices were 4% too high."}, "notes": ["Each transition is smeared by 0.1 eV, which limits how well an onset is placed.", "In our tests on five halides of Tl or Pb, HSE06's gap with the coupling was 0.4 to 1.0 eV narrower than the measured one.", "The remaining notes are on the crystal's structure and ground state.", "Without spin–orbit coupling, the gap in r²SCAN+rVV10 of a halide of Tl or Pb is typically about 10% too narrow.", "With spin–orbit coupling a gap in r²SCAN+rVV10 is usually too narrow, so it needn't be nearer the real one than the gap without."], "values": {"refractive_index_at_long_wavelengths": 2.25, "electronic_permittivity": 5.07, "refractive_index_at_589_nm": 2.39, "refractive_index_at_589_nm_by_polarisation": {"across c": 2.42, "along c": 2.34}, "birefringence_at_long_wavelengths": 0.067, "birefringence_at_589_nm": 0.081, "abbe_number": 11, "onset_of_direct_absorption_at_1_per_μm_eV": 3.34, "onset_above_band_gap_eV": 0.17, "onset_of_direct_absorption_at_10_per_μm_eV": 3.57, "direct_absorption_at_589_nm_per_μm": 0, "efficiency_of_an_ideal_solar_cell_0.5_μm_thick_by_direct_absorption_percent": 2.1}, "measured": ["Measured on KPb2Br5 (monoclinic, P21/c): refractive index 2.247 (at 630 nm, greatest principal value).", "Measured on KPb2Br5 (monoclinic, P21/c): refractive index 2.189 (at 630 nm, least principal value).", "Measured on KPb2Br5 (monoclinic, P21/c): refractive index 2.191 (at 630 nm, middle principal value)."], "structure": {"cell": {"a": 8.353, "c": 14.127}, "sites": [["K", "4a", 0, 0, 0.25], ["Pb", "8h", 0.1622, 0.6622, 0], ["Br", "4c", 0, 0, 0], ["Br", "16l", 0.156, 0.656, 0.3596]], "relaxed_in": "r²SCAN+rVV10", "starting_structure": "a calculated one from the Materials Cloud three-dimensional crystals database, as copied in the data set Massive Atomic Diversity"}, "ground_state": {"method": "r²SCAN+rVV10", "program": "dft", "energy_above_hull_meV_per_atom": 0, "magnetic_order": "none"}, "notes_on_the_results": {"notes": ["Every transition is moved up by 0.44 eV, which without the coupling would make the least direct gap 3.84 eV, as in HSE06. The coupling narrows r²SCAN's least direct gap by 0.62 eV, to 2.78 eV, which the shift makes 3.23 eV. It narrows r²SCAN's band gap by 0.61 eV, and the same change turns the 3.78 eV in HSE06 into 3.17 eV.", "The polarisations' onsets lie close together: their spread, from where one reaches 1 per μm to where all do, is 0.06 eV.", "Up to 10 eV, the mean ε₂, smoothed, has peaks of 8.4 at 4.6 eV and 7.3 at 6.1 eV.", "Sunlight (AM1.5G) offers 1.1 mA/cm² above the band gap of 3.17 eV, of which a film 500 nm thick on a mirror, with no reflection at its front, absorbs 0.8 by direct transitions. With only the radiative loss of a perfect absorber with that gap, a film's efficiency would be 2.1%.", "Without the coupling, by the same functional and shift, absorption would reach 1 per μm at 4.02 eV, which is 0.24 eV above its band gap of 3.78 eV; the spread between polarisations would be 0.14 eV; the index at 589 nm would be 2.30; the Abbe number would be 15.7; a film's efficiency would be 0.0%."]}, "run_times": {"this_property": ["r²SCAN single point, 2 runs (16 atoms): 9 s (3×3×3 k-mesh) and 13 s (75 k-points) on 4 vCPUs (AMD EPYC).", "r²SCAN single point with band energies, 3 runs (16 atoms, 3×3×3 k-mesh): from 7 s (bands at 26 k-points) to 11 s (bands at 38 k-points) on 16 vCPUs (AMD EPYC), summing to 26 s.", "HSE06 single point with band energies (16 atoms, 16 k-points, bands at 3 k-points): 22 s on 16 vCPUs (AMD EPYC).", "r²SCAN+SOC single point with band energies (16 atoms, 3×3×3 k-mesh, with a search for the band edges over many further k-points): 14 s on 16 vCPUs (AMD EPYC).", "r²SCAN+SOC single point with independent-particle optics (16 atoms, 3×3×3 k-mesh, 12×12×12 k-mesh for the optics, 172 empty bands): 29 min on 32 vCPUs (AMD EPYC).", "r²SCAN single point with independent-particle optics (16 atoms, 3×3×3 k-mesh, 12×12×12 k-mesh for the optics, 86 empty bands): 3.0 min on 16 vCPUs (AMD EPYC).", "r²SCAN single point with independent-particle optics (16 atoms, 32 k-points, 86 empty bands): 4.4 min on 4 vCPUs (AMD EPYC).", "Together these used 17 vCPU-hours."]}}